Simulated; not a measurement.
{"what": "The least recoil energy that knocks Mo off a surface, as in sputtering and in the ion step of plasma atomic layer etching", "surface": "bare Mo(100)", "kick": "It's given to the Mo atom, 50° from the outward normal, towards one azimuth that was drawn at random from those with no atom straight ahead.", "series": "Other records change the material, its ending, the modifier, its coverage, the kicked atoms or the angle.", "method": "Born–Oppenheimer molecular dynamics in plane-wave PAW DFT, with r²SCAN in VASP, a cutoff of 400 eV and no dipole correction. It has a shifted 2×2 mesh, Gaussian smearing of 0.2 eV, whose free energy it follows, and the PAW file Mo.", "search": "The kicked atoms are given one common velocity, and the rest start still, at 0 K. Velocity Verlet moves them on VASP's forces, with no thermostat and a time step that keeps each move under about 0.1 Å. As bonds stretch, the electrons are solved again from spin-polarised starts, and a lower state is taken. A trial near the threshold then goes back to about where that state became the lower. The energy that it still gains is added to the outward motion of the kicked atoms and their ligands. A trial ends once the leading atom has turned back, or has come clear, with whatever it carries, by 2.5 Å more than the covalent radii's sum and at least 4 Å, or by 0.8 Å less once it's over the whole slab and pulled by under 0.2 eV/Å. One that does neither in 1.6 ps or 700 steps, or that nears the slab's next image, counts as not leaving. One that is clear counts as leaving if it has energy to spare. That is its kinetic energy along the normal, less the binding that remains and the numerical drift of the total energy, of which a hot molecule, or one with atoms that weren't kicked, is charged only its rise's share. The binding comes from the slab and the fragment calculated apart, each neutral and as it stands. Kicks are tried until one that takes it off and one that doesn't lie within 6%. That assumes that a stronger kick never does less, which can fail where the atom runs into others or can take them with it. Where that seemed likely, a weaker kick was tried too.", "limits": "This is one site and one direction, and counts only the first flight. What leaves is taken to be neutral, and the electrons stay in their lowest state that was found. Their total spin is free to change, which a real flight may be too quick for, and would then cost more. There are no vibrations, which would spread the threshold, and no spin–orbit coupling, which would lower it for a heavy open-shell atom. It isn't the ion energy at which sputtering begins, since an ion passes on only part of its energy, and that has to be turned outwards.", "check_against_measurements": "Three thresholds in r²SCAN were checked against electron-beam damage. A threshold's largest part is the energy to free an atom, which was checked by 24 elements' cohesive energies, without zero-point or spin–orbit terms. In r²SCAN those are a mean of 0.36 eV (6%) off, and the differences between elements 0.51 eV (25%), of which 94% have the right sign. The three thresholds meet the marks that were set beforehand, but those differences miss theirs, of 20%, so a comparison between elemental solids is rough. Mo's own cohesive energy is 5.70 eV, 16.5% under the measured one (Kittel, 2005).", "slab": "Mo₅₆, over 79 Å². The slab was cut from the bulk crystal, with 7 atomic layers. The lowest 2 are held at the bulk's places. Its lattice is r²SCAN+rVV10's, from our DFT code. Its free atoms were relaxed in r²SCAN in VASP, to a largest force of 0.02 eV/Å. The relaxation was local, and in this one cell, so it can miss a reconstruction of the real face.", "threshold_in_r²SCAN": {"eV": 15.7, "between_eV": [15.27, 16.11], "found": "as the middle of those two kicks, to within 2.7%", "the_Mo_leaves_just_above_it_as": "Mo", "ratio_to_the_frozen_removal_energy": 2.46, "note": "After a kick of 15.27 eV, Mo turns back, with any bonds to the slab stretched far or broken. It then still has 8.1 eV of sideways motion, and wasn't followed further, so it might bounce off, and a kick under this threshold remove it in the end."}, "the_kicked_atoms": {"about": "In r²SCAN, before the kick. Bonds are judged by distance, up to 1.25 times the covalent radii's sum, but none is counted between a compound's cations, and only one for an H on a non-metal. Bader's charges scatter by about 0.1 e between like atoms.", "kicked_mass_Da": 96.0, "depth_of_the_Mo_under_the_highest_atom_Å": 0.0, "bonds_to_the_rest_Å": {"Mo–Mo": [2.44, 2.66, 2.66, 2.8, 2.8, 2.86, 3.04, 3.53, 3.53]}, "in_the_way": "Going straight, a kicked Mo would pass 2.54 Å from Mo 55. They're 3.53 Å apart at rest, and their covalent radii sum to 3.08. So it probably has to squeeze past, and the threshold may not be a measure of its bonds alone.", "Bader_charges_e": {"the_kicked_Mo": -0.09, "mean_of_the_atoms_that_hold_it": {"Mo": -0.02}}}, "frozen_removal_energy": {"about": "The energy to take the kicked atoms far away with every atom frozen, theirs and the slab's, as single points on the r²SCAN structure. The slab and the free atoms are each neutral, and each the lowest that a few starting spins led to. The other methods start from r²SCAN's electronic states, and only rVV10 has long-range dispersion. Nothing relaxes, so it's more than a desorption energy.", "eV": {"r²SCAN": 6.38, "r²SCAN+rVV10": 6.76, "PBEsol": 7.97, "RPBE": 6.24}, "the_methods": "agree that it costs energy", "spread_eV": 1.73, "spread_%_of_r²SCAN's": 27.2, "moments_in_r²SCAN_μB": {"free Mo": 6, "the slab that is left": 0.0}}, "trials_in_r²SCAN": [{"kick_eV": 14.35, "outcome": "the Mo turned back", "after_fs": 286, "steps_calculated": 136, "highest_rise_Å": 3.64, "gained_by_changes_of_spin_state_eV": 0.03, "drift_of_the_total_energy_%_of_the_kick": -1.0}, {"kick_eV": 15.27, "outcome": "the Mo turned back, while still moving fast sideways", "after_fs": 369, "steps_calculated": 179, "highest_rise_Å": 4.21, "gained_by_changes_of_spin_state_eV": 0.03, "drift_of_the_total_energy_%_of_the_kick": -0.5}, {"kick_eV": 16.11, "outcome": "Mo leaves", "after_fs": 312, "steps_calculated": 159, "highest_rise_Å": 4.91, "kinetic_energy_along_the_normal_eV": 0.14, "binding_that_remains_eV": 0.17, "spare_eV": 0.07, "gained_by_changes_of_spin_state_eV": 0.04, "drift_of_the_total_energy_%_of_the_kick": -0.6}, {"kick_eV": 17.0, "outcome": "Mo leaves", "after_fs": 250, "steps_calculated": 135, "highest_rise_Å": 4.97, "kinetic_energy_along_the_normal_eV": 0.55, "binding_that_remains_eV": 0.14, "spare_eV": 0.34, "gained_by_changes_of_spin_state_eV": 0.04, "drift_of_the_total_energy_%_of_the_kick": 0.4}, {"kick_eV": 17.94, "outcome": "Mo leaves", "after_fs": 219, "steps_calculated": 124, "highest_rise_Å": 4.98, "kinetic_energy_along_the_normal_eV": 0.98, "binding_that_remains_eV": 0.18, "spare_eV": 0.73, "gained_by_changes_of_spin_state_eV": 0.04, "drift_of_the_total_energy_%_of_the_kick": 0.4}], "the_slowest_flight_that_left": {"about": "In r²SCAN, after the kick of 16.11 eV. The rise, the kinetic energy and the pull are along the normal, for the centre of mass of the kicked atoms with any ligands that hung on them, less any that have broken away. Their moment is that within the PAW spheres, which hold only part of it.", "columns": ["fs", "rise_Å", "kinetic_energy_eV", "the_cell's_potential_energy_eV", "pull_back_eV_per_Å", "moment_μB"], "rows": [[14.14, 0.5, 5.67, 1.23, 3.04, 0.0], [31.01, 1.04, 4.55, 2.44, 1.26, 2.3], [48.43, 1.54, 3.87, 2.97, 1.62, 2.45], [66.35, 2.02, 3.08, 3.69, 1.49, 3.02], [88.6, 2.53, 2.32, 4.4, 1.6, 3.82], [113.54, 3.02, 1.54, 5.18, 1.5, 4.25], [145.51, 3.52, 0.92, 5.66, 1.01, 4.42], [186.74, 4.0, 0.52, 6.22, 0.66, 4.49], [245.72, 4.51, 0.25, 6.52, 0.38, 4.54]], "hardest_pull_eV_per_Å": 3.17, "at_a_rise_of_Å": 0.67, "as_Mo_comes_clear": {"angle_from_the_normal_deg": 83, "kinetic_energy_of_its_sideways_motion_eV": 8.72, "kinetic_energy_of_the_slab_eV": 0.75, "largest_move_of_an_atom_of_the_slab_Å": 0.43}}, "least_energy_of_a_particle_that_could_give_the_kick": {"about": "By the kinematics of one elastic head-on collision, from the r²SCAN threshold. They hold only for one direct hit from behind the atom, as by an electron that has crossed a thin foil, and aren't thresholds for a plasma's ions.", "an_ion_eV": {"He": 102.0, "Ne": 27.3, "Ar": 18.9, "Kr": 15.8, "Xe": 16.1}, "an_electron_keV": 470.0}, "tests_of_the_method": {"The frozen removal energy in r²SCAN on a shifted 4×4 mesh": {"eV": 6.45, "difference_eV": 0.07, "difference_%": 1.2}}, "structure": {"about": "In Å, with atoms counted from 0.", "cell": [[8.893, 0.0, 0.0], [0.0, 8.893, 0.0], [0.0, 0.0, 23.3]], "symbols": ["Mo", "Mo", "Mo", "Mo", "Mo", "Mo", "Mo", "Mo", "Mo", "Mo", "Mo", "Mo", "Mo", "Mo", "Mo", "Mo", "Mo", "Mo", "Mo", "Mo", "Mo", "Mo", "Mo", "Mo", "Mo", "Mo", "Mo", "Mo", "Mo", "Mo", "Mo", "Mo", "Mo", "Mo", "Mo", "Mo", "Mo", "Mo", "Mo", "Mo", "Mo", "Mo", "Mo", "Mo", "Mo", "Mo", "Mo", "Mo", "Mo", "Mo", "Mo", "Mo", "Mo", "Mo", "Mo", "Mo"], "positions": [[0.0, 2.223, 2.0], [2.223, 4.446, 2.0], [0.0, 6.67, 2.0], [2.223, 0.0, 2.0], [4.446, 2.223, 2.0], [6.67, 4.446, 2.0], [4.446, 6.67, 2.0], [6.67, 0.0, 2.0], [0.0, 0.0, 3.572], [2.223, 2.223, 3.572], [0.0, 4.446, 3.572], [2.223, 6.67, 3.572], [4.446, 0.0, 3.572], [6.67, 2.223, 3.572], [4.446, 4.446, 3.572], [6.67, 6.67, 3.572], [0.006, 6.669, 5.118], [2.217, 0.0, 5.119], [0.006, 2.223, 5.119], [2.217, 4.446, 5.119], [4.452, 6.669, 5.118], [6.664, 0.0, 5.118], [4.452, 2.223, 5.118], [6.664, 4.446, 5.118], [-0.001, 4.446, 6.709], [2.224, 6.67, 6.709], [-0.001, 0.0, 6.709], [2.224, 2.223, 6.709], [4.446, 4.446, 6.709], [6.67, 6.669, 6.709], [4.446, 0.0, 6.709], [6.67, 2.223, 6.709], [-0.002, 2.223, 8.266], [2.225, 4.446, 8.265], [-0.002, 6.67, 8.265], [2.225, 0.0, 8.265], [4.445, 2.223, 8.265], [6.671, 4.446, 8.265], [4.445, 6.669, 8.265], [6.671, 0.0, 8.265], [-0.012, 0.0, 9.857], [2.235, 2.223, 9.857], [-0.012, 4.446, 9.857], [2.235, 6.67, 9.857], [4.434, 0.0, 9.857], [6.682, 2.223, 9.857], [4.434, 4.446, 9.857], [6.682, 6.669, 9.857], [0.261, 6.67, 11.29], [1.962, 0.0, 11.29], [0.261, 2.224, 11.29], [1.962, 4.446, 11.29], [4.707, 6.669, 11.289], [6.409, -0.001, 11.289], [4.707, 2.224, 11.289], [6.409, 4.446, 11.289]], "held_atoms": [0, 1, 2, 3, 4, 5, 6, 7, 8, 9, 10, 11, 12, 13, 14, 15], "kicked_atoms": [48], "direction_of_the_kick": [-0.337, -0.688, 0.643], "moves_of_over_0.2_Å_by_the_end_of_the_trial_at_16.11_eV": {"Mo 48": [-5.23, -12.07, 4.91], "Mo 50": [-0.27, 0.34, -0.04], "Mo 51": [0.29, -0.31, 0.01], "Mo 54": [-0.07, 0.19, -0.03]}}, "run_times": ["r²SCAN relaxation in VASP (56 atoms): 1,337 s on 32 vCPUs (AMD EPYC).", "single point in VASP (r²SCAN), 7 runs (55 to 56 atoms): 164 to 1,191 s each on 32 vCPUs (AMD EPYC, Intel Xeon).", "single points of a free atom or molecule in VASP, in several spin states (r²SCAN) (1 atoms): 260 s on 16 vCPUs (AMD EPYC).", "a leg of a r²SCAN trajectory in VASP, 24 runs (56 atoms): 1,679 to 10,081 s each on 32 vCPUs (AMD EPYC, Intel Xeon).", "single points in VASP (r²SCAN, r²SCAN+rVV10, PBEsol, RPBE), 2 runs (55 to 56 atoms): 276 to 297 s each on 32 vCPUs (AMD EPYC).", "single points of a free atom or molecule in VASP, in several spin states (r²SCAN, r²SCAN+rVV10, PBEsol, RPBE) (1 atoms): 277 s on 16 vCPUs (AMD EPYC).", "r²SCAN single point in VASP, with Bader's charges by critic2 (56 atoms): 235 s on 32 vCPUs (AMD EPYC)."]}